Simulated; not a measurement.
{"material": "Pb(001) on Sr-ended SrVO₃(001) (cubic perovskite structure)", "family": "metal films on metallic oxides", "design": {"metal": "Pb(001)", "substrate": "SrVO3(001):Sr"}, "interface": "Pb(001) on Sr-ended SrVO₃(001) (cubic perovskite structure)", "metal_structure": "fcc", "model": "A clean film on a clean face, at 0 K. It is strained to a common cell with at least six of its atoms to a layer, and never to a smaller one or a multiple of that, even where the two lattices match, so it usually meets the face at many different sites. The work of adhesion is the work to part them, or twice the metal's surface energy if that is less. The contact angle follows from it by the Young–Dupré equation.", "method": "r²SCAN+rVV10 with PAW, in the DFT code. The learned potential PET-MAD searched for the face's reconstruction and the film's placing, and DFT relaxed the lowest that it found, with the ceramic's lower half held and the film's outer layers rigid. There is no dipole correction. Each material's crystal, the ceramic's surface energy and the metal's were calculated once beforehand, and aren't among this design's timed runs. The crystals are from the DFT code, and a surface energy whose method isn't given above is from the DFT code.", "check_against_measurements": {"summary": "No measurement of wetting was found for these crystals, so the values are unchecked. On insulating oxides and halides, the same method's changes were 0.73 J/m² off, against 0.84 for predicting none.", "properties": {}}, "known_limit": "The work to part is the strained film's, while the metal's surface energy is the unstrained one. The contact angle, the cap on the work of adhesion and any interface energy therefore mix the two, and may be biased where the strain changes the film's area by over 5%, as it does in this cell. The size of that bias wasn't calculated. There is no Hubbard U, and no spin unless the metal is a magnet, so the oxide's metal ions at the cut face may be poorly described.", "warnings": ["This face's ending names its highest atoms, or an ionic crystal's highest cation, which needn't make up its whole outer plane."], "work_of_adhesion_J_per_m2": 0.61, "work_to_part_J_per_m2": 0.61, "work_to_part_before_sides_relax_J_per_m2": 0.73, "work_to_part_by_PET_MAD_J_per_m2": 0.37, "given_back_as_sides_relax_J_per_m2": {"film": 0.01, "ceramic": 0.12}, "contact_angle_degrees": null, "metal_surface_energy_J_per_m2": 0.47, "ceramic_surface_energy_mean_of_both_faces_J_per_m2": 1.51, "first_layer_above_highest_ceramic_atom_angstrom": 3.37, "first_layer_to_nearest_ceramic_atom": {"Pb–Sr": {"least_angstrom": 3.56, "mean_angstrom": 3.76, "film_atoms": 9, "film_atoms_near_the_least": 7, "near_means_within_angstrom": 0.35}, "Pb–O": {"least_angstrom": 3.35, "mean_angstrom": 3.72, "film_atoms": 9, "film_atoms_near_the_least": 5, "near_means_within_angstrom": 0.35}, "Pb–V": {"least_angstrom": 5.18, "mean_angstrom": 5.43, "film_atoms": 9, "film_atoms_near_the_least": 7, "near_means_within_angstrom": 0.35}}, "in_the_top_angstrom_of_a_cell_of_the_bare_face": "1 O and 1 Sr", "area_angstrom2": 116.6, "film_principal_strains": [0.0275, 0.0275], "angle_as_laid_between_film_shortest_in_plane_bond_and_face_shortest_repeat_degrees": 45.0, "k_mesh": [3, 3, 1], "crystals": ["SrVO₃ is indexed in Pm-3m, with a = 3.818 Å, as DFT relaxed it. It started from the Crystallography Open Database's entry 1512117, which PET-MAD relaxed first."], "structure_relaxed_by_PET_MAD": {"cell_angstrom": [[7.636, 7.636, 0.0], [-7.636, 7.636, 0.0], [0.0, 0.0, 31.361]], "elements": ["Sr", "Sr", "Sr", "Sr", "Sr", "Sr", "Sr", "Sr", "O", "O", "O", "O", "O", "O", "O", "O", "V", "V", "V", "V", "V", "V", "V", "V", "O", "O", "O", "O", "O", "O", "O", "O", "O", "O", "O", "O", "O", "O", "O", "O", "Sr", "Sr", "Sr", "Sr", "Sr", "Sr", "Sr", "Sr", "O", "O", "O", "O", "O", "O", "O", "O", "V", "V", "V", "V", "V", "V", "V", "V", "O", "O", "O", "O", "O", "O", "O", "O", "O", "O", "O", "O", "O", "O", "O", "O", "Sr", "Sr", "Sr", "Sr", "Sr", "Sr", "Sr", "Sr", "O", "O", "O", "O", "O", "O", "O", "O", "V", "V", "V", "V", "V", "V", "V", "V", "O", "O", "O", "O", "O", "O", "O", "O", "O", "O", "O", "O", "O", "O", "O", "O", "Pb", "Pb", "Pb", "Pb", "Pb", "Pb", "Pb", "Pb", "Pb", "Pb", "Pb", "Pb", "Pb", "Pb", "Pb", "Pb", "Pb", "Pb", "Pb", "Pb", "Pb", "Pb", "Pb", "Pb", "Pb", "Pb", "Pb", "Pb", "Pb", "Pb", "Pb", "Pb", "Pb", "Pb", "Pb", "Pb"], "positions_angstrom": [[-3.814, 3.818, 15.02], [-3.819, 7.641, 14.995], [-7.641, 7.641, 14.995], [0.005, 3.82, 14.984], [-0.005, 7.63, 14.993], [-0.011, 11.455, 15.018], [-3.829, 11.454, 14.982], [3.815, 7.63, 14.992], [-1.898, 1.911, 15.018], [-1.896, 5.725, 15.018], [-5.727, 5.736, 15.02], [-5.726, 9.56, 15.018], [1.909, 5.716, 15.021], [1.909, 9.532, 15.021], [-1.92, 9.549, 15.018], [-1.922, 13.358, 15.019], [-1.913, 1.912, 13.182], [-1.913, 5.726, 13.181], [-5.73, 5.726, 13.191], [-5.73, 9.545, 13.174], [1.906, 5.729, 13.173], [1.906, 9.548, 13.191], [-1.911, 9.547, 13.181], [-1.91, 13.362, 13.18], [3.818, 9.547, 13.156], [-3.817, 5.725, 13.157], [-0.001, 13.361, 13.157], [0.0, 1.908, 13.143], [0.001, 5.728, 13.142], [-0.001, 9.547, 13.156], [-3.819, 9.544, 13.142], [3.816, 5.728, 13.142], [-1.912, 3.818, 13.148], [-1.911, 7.636, 13.151], [-5.728, 7.637, 13.151], [1.907, 3.819, 13.136], [1.907, 7.634, 13.148], [1.907, 11.454, 13.164], [-1.909, 11.454, 13.146], [5.725, 7.636, 13.151], [-3.822, 3.818, 11.208], [-3.82, 7.634, 11.206], [-0.002, -0.002, 11.206], [-0.003, 3.818, 11.203], [-0.002, 7.638, 11.206], [0.0, 11.453, 11.208], [3.818, 3.818, 11.203], [3.816, 7.638, 11.206], [-1.912, 1.909, 11.235], [-1.912, 5.727, 11.235], [-5.727, 5.724, 11.239], [1.908, 1.907, 11.233], [1.909, 5.729, 11.232], [1.909, 9.548, 11.238], [-1.907, 9.544, 11.235], [5.729, 5.728, 11.235], [-1.909, 1.909, 9.314], [-1.909, 5.727, 9.314], [-5.727, 5.727, 9.314], [1.909, 1.909, 9.314], [1.909, 5.727, 9.314], [1.909, 9.545, 9.314], [-1.909, 9.545, 9.314], [5.727, 5.727, 9.314], [3.818, 9.545, 9.314], [-3.818, 5.727, 9.314], [0.0, 13.362, 9.314], [0.0, 1.909, 9.314], [-0.0, 5.727, 9.314], [-0.0, 9.545, 9.314], [-3.818, 9.545, 9.314], [3.818, 5.727, 9.314], [-1.909, 3.818, 9.314], [-1.909, 7.636, 9.314], [-5.727, 7.636, 9.314], [1.909, 3.818, 9.314], [1.909, 7.636, 9.314], [1.909, 11.454, 9.314], [-1.909, 11.454, 9.314], [5.727, 7.636, 9.314], [-3.815, 3.817, 7.322], [-3.815, 7.635, 7.322], [-7.633, 7.635, 7.322], [0.003, 3.817, 7.322], [0.003, 7.635, 7.322], [0.003, 11.453, 7.322], [-3.815, 11.453, 7.322], [3.82, 7.635, 7.322], [5.728, 9.542, 7.396], [-1.907, 5.724, 7.396], [1.91, 13.36, 7.396], [-5.725, 9.542, 7.396], [1.91, 5.724, 7.396], [1.91, 9.542, 7.396], [-1.907, 9.542, 7.396], [-1.907, 13.36, 7.396], [-1.907, 1.912, 5.61], [-1.907, 5.73, 5.61], [-5.725, 5.73, 5.61], [1.911, 1.912, 5.61], [1.911, 5.73, 5.61], [1.911, 9.548, 5.61], [-1.907, 9.548, 5.61], [5.729, 5.73, 5.61], [3.824, 9.548, 5.5], [-3.812, 5.73, 5.5], [0.006, 13.365, 5.5], [0.006, 1.912, 5.5], [0.006, 5.73, 5.5], [0.006, 9.548, 5.5], [-3.812, 9.548, 5.5], [3.824, 5.73, 5.5], [-1.897, 3.811, 5.5], [-1.897, 7.629, 5.5], [-5.715, 7.629, 5.5], [1.92, 3.811, 5.5], [1.92, 7.629, 5.5], [1.92, 11.446, 5.5], [-1.897, 11.446, 5.5], [5.738, 7.629, 5.5], [-0.711, 8.78, 18.516], [1.836, 6.232, 18.433], [-3.232, 11.347, 18.585], [-3.252, 6.267, 18.511], [-0.733, 3.713, 18.577], [-5.798, 8.803, 18.466], [1.836, 11.344, 18.511], [4.393, 8.79, 18.521], [-0.697, 13.906, 18.505], [-0.68, 11.344, 20.726], [1.839, 8.767, 20.726], [4.384, 6.256, 20.74], [-3.252, 8.796, 20.745], [-0.699, 6.251, 20.743], [1.838, 3.708, 20.736], [-5.796, 6.274, 20.738], [-3.282, 3.709, 20.725], [-0.701, 1.166, 20.746], [-0.714, 8.801, 23.384], [1.831, 6.256, 23.384], [-3.26, 11.346, 23.384], [-3.26, 6.256, 23.384], [-0.714, 3.71, 23.384], [-5.805, 8.801, 23.384], [1.831, 11.346, 23.384], [4.376, 8.801, 23.384], [-0.714, 13.891, 23.384], [-0.714, 11.346, 25.861], [1.831, 8.801, 25.861], [4.376, 6.256, 25.861], [-3.26, 8.801, 25.861], [-0.714, 6.256, 25.861], [1.831, 3.71, 25.861], [-5.805, 6.256, 25.861], [-3.26, 3.71, 25.861], [-0.714, 1.165, 25.861]]}, "structure_relaxed_by_DFT": {"cell_angstrom": [[7.636, 7.636, 0.0], [-7.636, 7.636, 0.0], [0.0, 0.0, 31.361]], "elements": ["Sr", "Sr", "Sr", "Sr", "Sr", "Sr", "Sr", "Sr", "O", "O", "O", "O", "O", "O", "O", "O", "V", "V", "V", "V", "V", "V", "V", "V", "O", "O", "O", "O", "O", "O", "O", "O", "O", "O", "O", "O", "O", "O", "O", "O", "Sr", "Sr", "Sr", "Sr", "Sr", "Sr", "Sr", "Sr", "O", "O", "O", "O", "O", "O", "O", "O", "V", "V", "V", "V", "V", "V", "V", "V", "O", "O", "O", "O", "O", "O", "O", "O", "O", "O", "O", "O", "O", "O", "O", "O", "Sr", "Sr", "Sr", "Sr", "Sr", "Sr", "Sr", "Sr", "O", "O", "O", "O", "O", "O", "O", "O", "V", "V", "V", "V", "V", "V", "V", "V", "O", "O", "O", "O", "O", "O", "O", "O", "O", "O", "O", "O", "O", "O", "O", "O", "Pb", "Pb", "Pb", "Pb", "Pb", "Pb", "Pb", "Pb", "Pb", "Pb", "Pb", "Pb", "Pb", "Pb", "Pb", "Pb", "Pb", "Pb", "Pb", "Pb", "Pb", "Pb", "Pb", "Pb", "Pb", "Pb", "Pb", "Pb", "Pb", "Pb", "Pb", "Pb", "Pb", "Pb", "Pb", "Pb"], "positions_angstrom": [[-3.808, 3.817, 14.992], [-3.818, 7.648, 14.962], [-7.636, 7.646, 14.961], [0.013, 3.82, 14.938], [0.003, 7.625, 14.954], [-0.012, 11.452, 14.986], [-3.829, 11.455, 14.934], [3.815, 7.623, 14.954], [-1.9, 1.909, 14.99], [-1.898, 5.727, 14.991], [-5.728, 5.734, 14.995], [-5.726, 9.558, 14.989], [1.91, 5.716, 14.989], [1.908, 9.535, 14.994], [-1.918, 9.547, 14.99], [-1.921, 13.361, 14.99], [-1.912, 1.91, 13.164], [-1.912, 5.726, 13.164], [-5.726, 5.724, 13.175], [-5.727, 9.542, 13.151], [1.909, 5.729, 13.147], [1.909, 9.549, 13.172], [-1.906, 9.545, 13.162], [-1.906, 13.362, 13.162], [3.818, 9.546, 13.136], [-3.818, 5.726, 13.138], [-0.0, 13.361, 13.137], [0.001, 1.908, 13.123], [0.001, 5.727, 13.121], [-0.0, 9.546, 13.135], [-3.819, 9.544, 13.122], [3.817, 5.728, 13.12], [-1.911, 3.818, 13.13], [-1.909, 7.636, 13.129], [-5.727, 7.637, 13.132], [1.909, 3.818, 13.113], [1.909, 7.634, 13.128], [1.909, 11.454, 13.144], [-1.907, 11.454, 13.127], [5.727, 7.636, 13.129], [-3.82, 3.818, 11.204], [-3.818, 7.632, 11.2], [-0.0, -0.003, 11.2], [-0.004, 3.817, 11.197], [-0.001, 7.639, 11.199], [0.003, 11.454, 11.203], [3.821, 3.817, 11.196], [3.818, 7.639, 11.199], [-1.911, 1.909, 11.228], [-1.912, 5.727, 11.228], [-5.726, 5.724, 11.231], [1.909, 1.906, 11.225], [1.909, 5.729, 11.224], [1.909, 9.548, 11.23], [-1.906, 9.544, 11.227], [5.73, 5.727, 11.227], [-1.909, 1.909, 9.314], [-1.909, 5.727, 9.314], [-5.727, 5.727, 9.314], [1.909, 1.909, 9.314], [1.909, 5.727, 9.314], [1.909, 9.545, 9.314], [-1.909, 9.545, 9.314], [5.727, 5.727, 9.314], [3.818, 9.545, 9.314], [-3.818, 5.727, 9.314], [0.0, 13.362, 9.314], [0.0, 1.909, 9.314], [0.0, 5.727, 9.314], [0.0, 9.545, 9.314], [-3.818, 9.545, 9.314], [3.818, 5.727, 9.314], [-1.909, 3.818, 9.314], [-1.909, 7.636, 9.314], [-5.727, 7.636, 9.314], [1.909, 3.818, 9.314], [1.909, 7.636, 9.314], [1.909, 11.454, 9.314], [-1.909, 11.454, 9.314], [5.727, 7.636, 9.314], [-3.815, 3.817, 7.322], [-3.815, 7.635, 7.322], [-7.633, 7.635, 7.322], [0.003, 3.817, 7.322], [0.003, 7.635, 7.322], [0.003, 11.453, 7.322], [-3.815, 11.453, 7.322], [3.82, 7.635, 7.322], [5.728, 9.542, 7.396], [-1.907, 5.724, 7.396], [1.91, 13.36, 7.396], [-5.725, 9.542, 7.396], [1.91, 5.724, 7.396], [1.91, 9.542, 7.396], [-1.907, 9.542, 7.396], [-1.907, 13.36, 7.396], [-1.907, 1.912, 5.61], [-1.907, 5.73, 5.61], [-5.725, 5.73, 5.61], [1.911, 1.912, 5.61], [1.911, 5.73, 5.61], [1.911, 9.548, 5.61], [-1.907, 9.548, 5.61], [5.729, 5.73, 5.61], [3.824, 9.548, 5.5], [-3.812, 5.73, 5.5], [0.006, 13.365, 5.5], [0.006, 1.912, 5.5], [0.006, 5.73, 5.5], [0.006, 9.548, 5.5], [-3.812, 9.548, 5.5], [3.824, 5.73, 5.5], [-1.897, 3.811, 5.5], [-1.897, 7.629, 5.5], [-5.715, 7.629, 5.5], [1.92, 3.811, 5.5], [1.92, 7.629, 5.5], [1.92, 11.446, 5.5], [-1.897, 11.446, 5.5], [5.738, 7.629, 5.5], [-0.699, 8.803, 18.37], [1.834, 6.27, 18.297], [-3.246, 11.343, 18.444], [-3.27, 6.24, 18.361], [-0.723, 3.708, 18.434], [-5.801, 8.775, 18.309], [1.838, 11.346, 18.354], [4.369, 8.807, 18.379], [-0.694, 13.879, 18.353], [-0.688, 11.345, 20.537], [1.833, 8.795, 20.519], [4.374, 6.269, 20.519], [-3.264, 8.776, 20.52], [-0.703, 6.268, 20.519], [1.832, 3.707, 20.515], [-5.802, 6.253, 20.517], [-3.274, 3.71, 20.542], [-0.7, 1.142, 20.519], [-0.71, 8.798, 23.072], [1.835, 6.252, 23.072], [-3.256, 11.343, 23.072], [-3.256, 6.252, 23.072], [-0.71, 3.707, 23.072], [-5.801, 8.798, 23.072], [1.835, 11.343, 23.072], [4.38, 8.798, 23.072], [-0.71, 13.888, 23.072], [-0.71, 11.343, 25.549], [1.835, 8.798, 25.549], [4.38, 6.252, 25.549], [-3.256, 8.798, 25.549], [-0.71, 6.252, 25.549], [1.835, 3.707, 25.549], [-5.801, 6.252, 25.549], [-3.256, 3.707, 25.549], [-0.71, 1.162, 25.549]]}, "notes_on_the_results": {"why_null": "Values of contact_angle_degrees that aren't known to be sound are left out."}, "run_times": ["search of a film's placings with PET-MAD (156 atoms): 115 s on 16 vCPUs (AMD EPYC).", "r²SCAN+rVV10 relaxation of a slab, 5 runs (36 to 156 atoms): 42 to 707 s each on 16 vCPUs (AMD EPYC, Intel Xeon).", "r²SCAN+rVV10 relaxation of a joined cell (156 atoms): 241 s on 32 vCPUs (AMD EPYC).", "r²SCAN+rVV10 relaxation of a bare slab, 2 runs (120 atoms): 201 to 497 s each on 16 vCPUs (AMD EPYC).", "r²SCAN+rVV10 relaxation of a bare film in the DFT code, 2 runs (36 atoms): 98 to 124 s each on 16 vCPUs (AMD EPYC)."]}